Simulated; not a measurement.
{"formula": "Sc4Rh3Ga", "space_group": "P4/mmm", "property": "orbital make-up of the electronic states", "method": {"name": "r²SCAN, with Löwdin's projections of the states", "program": "our DFT code", "known_error": "In our tests on 61 crystals, our DFT code and VASP agreed within 0.05 eV on a centre and 1 point on a share nine times in ten, but another choice of orbitals often changes a share by 10 to 60% of itself, and typically moves a centre by 0.1 eV, or by 0.3 for an early metal's d and 0.7 for a metal's p."}, "notes": ["Our DFT code projects the states on free atoms' orbitals, made orthogonal by Löwdin's method, and our own script averages over energy, so counts and shares are approximate.", "A shell's centre is the mean energy of the middle 80% of its filled states, over all its element's atoms, and its marks are the means around their 10% and 90% points. Its count includes its share of the bonds, so a formally empty shell has one too.", "Energies are from the Fermi level, and states are counted down to −12 eV, or −17 for Sc 3d, Ga 4s and Ga 4p. A shell may have gaps between its marks, so its centre is a mean and needn't be a level. Weight in a distant band can pull a mark far out, and the centre too.", "Densities of states are of both spins, and are converged to about 5%, except beside narrow peaks and in dips. Those at the Fermi level are averaged over about 0.1 eV, so beside a steep edge they take in its tail.", "The rest of the states lies in shells that aren't named, such as most elements' outer s, or in no orbital, as between the atoms. Most metals' empty p shells aren't projected on, so their neighbours' counts and shares take in part of that weight.", "The d shell of Sc is wide enough to take in part of the neighbours' states, so its weight in the filled states and at the Fermi level can be too high."], "values": {"filled_shells": {"Sc 3d": {"electrons_per_atom": 1.8, "centre_eV": -2.54, "lower_mark_eV": -4.4, "upper_mark_eV": -0.6}, "Rh 4d": {"electrons_per_atom": 8.4, "centre_eV": -2.94, "lower_mark_eV": -4.0, "upper_mark_eV": -1.8}, "Ga 4s": {"electrons_per_atom": 1.2, "centre_eV": -6.66, "lower_mark_eV": -8.6, "upper_mark_eV": -3.1}, "Ga 4p": {"electrons_per_atom": 2.5, "centre_eV": -2.58, "lower_mark_eV": -5.9, "upper_mark_eV": -0.7}}, "states_at_the_fermi_level_per_eV_per_atom": 0.34, "mean_states_per_eV_per_atom_in_ranges_from_the_fermi_level": {"−1.5 to 0 eV": 0.42, "−0.3 to 0 eV": 0.33, "0 to 0.3 eV": 0.45, "0 to 1.5 eV": 0.83}, "shares_at_the_fermi_level_percent": {"Sc 3d": 43, "Rh 4d": 31, "Ga 4p": 9, "Ga 4s": 1, "the rest": 16}, "states_at_the_fermi_level_per_eV_per_atom_of_its_element": {"Sc 3d": 0.29, "Rh 4d": 0.28, "Ga 4s": 0.037, "Ga 4p": 0.25}}, "structure": {"cell": {"a": 3.231, "c": 13.092}, "sites": [["Sc", "2g", 0, 0, 0.1223], ["Sc", "2g", 0, 0, 0.3657], ["Rh", "1c", 0.5, 0.5, 0], ["Rh", "2h", 0.5, 0.5, 0.2465], ["Ga", "1d", 0.5, 0.5, 0.5]], "relaxed_in": "r²SCAN", "starting_structure": "a calculated one from the Alexandria database"}, "ground_state": {"method": "r²SCAN", "program": "our DFT code", "energy_above_hull_meV_per_atom": 11, "magnetic_order": "none"}, "notes_on_the_results": {"notes": ["Within 1.5 eV of the Fermi level the density of states, per eV and atom and averaged over about 0.1 eV, is highest (1.43) at the upper end of that range. Within 1.5 eV of the Fermi level it is lowest (0.32) at −0.30 eV."]}, "run_times": {"this_property": ["Our DFT code, r²SCAN single point with density of states (8 atoms, 363 k-points, 2,000-point k-mesh for the density of states): 35 s on 4 vCPUs (AMD EPYC)."]}}